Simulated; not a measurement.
{"formula": "Rb2HgCl4", "space_group": "P2_1/m", "property": "electric field gradients and quadrupole couplings", "method": {"name": "r²SCAN+rVV10", "program": "dft", "known_error": "These runs use's own PAW data, which differ from the ground state's."}, "notes": ["The gradients are for atoms at rest. Vzz is the tensor's principal value of largest size. A coupling is the size of eQVzz/h, for the isotope's tabulated quadrupole moment Q (Stone, IAEA, INDC(NDS)-0833, 2021). A site's number counts its element's sites in the structure's order.", "Spin–orbit coupling is left out, which can move the gradients at and beside Hg. In our tests it moved some heavy elements' by next to nothing, and Bi's in Bi₂Se₃ by over half.", "We haven't compared a gradient at Hg with measurement, so the known error doesn't cover it.", "The remaining notes are on the crystal's structure and ground state.", "The gap of a halide in r²SCAN+rVV10 is typically 25 to 35% too narrow, by our tests."], "structure": {"cell": {"a": 7.32, "b": 7.103, "c": 9.1, "beta": 109.12}, "sites": [["Rb", "2e", 0.2132, 0.25, 0.0541], ["Rb", "2e", 0.2639, 0.25, 0.5671], ["Hg", "2e", 0.7642, 0.25, 0.2014], ["Cl", "2e", 0.5756, 0.25, 0.3819], ["Cl", "2e", 0.5837, 0.25, 0.9165], ["Cl", "4f", -0.0115, 0.0113, 0.7363]], "relaxed_in": "r²SCAN+rVV10", "starting_structure": "a calculated one from the Open Quantum Materials Database"}, "values": {"sites": {"Rb1": {"Vzz_1e21_V_per_m2": -3.22, "asymmetry": 0.18, "isotope": "87Rb", "quadrupole_coupling_size_MHz": 10.4, "highest_NQR_line_MHz": 5.22}, "Rb2": {"Vzz_1e21_V_per_m2": -1.43, "asymmetry": 0.49, "isotope": "87Rb", "quadrupole_coupling_size_MHz": 4.63, "highest_NQR_line_MHz": 2.41}, "Hg": {"Vzz_1e21_V_per_m2": 8.64, "asymmetry": 0.5, "Vzz_axis": "along b", "isotope": "201Hg", "quadrupole_coupling_size_MHz": 80.8, "highest_NQR_line_MHz": 42.1}, "Cl1": {"Vzz_1e21_V_per_m2": 15.9, "asymmetry": 0.11, "isotope": "35Cl", "quadrupole_coupling_size_MHz": 31.4, "highest_NQR_line_MHz": 15.7}, "Cl2": {"Vzz_1e21_V_per_m2": 14.6, "asymmetry": 0.05, "isotope": "35Cl", "quadrupole_coupling_size_MHz": 28.8, "highest_NQR_line_MHz": 14.4}, "Cl3": {"Vzz_1e21_V_per_m2": 12.0, "asymmetry": 0.09, "isotope": "35Cl", "quadrupole_coupling_size_MHz": 23.6, "highest_NQR_line_MHz": 11.8}}}, "ground_state": {"method": "r²SCAN+rVV10", "program": "dft", "energy_above_hull_meV_per_atom": 37, "magnetic_order": "none"}, "notes_on_the_results": {"notes": ["The remaining notes are on the crystal's structure and ground state.", "Another structure of this formula, one built by analogy with a form of K₂HgCl₄, in space group Pbam, lies 12 meV per atom below the crystal."]}, "run_times": {"this_property": ["r²SCAN+rVV10 single point with electric field gradients (14 atoms, 100 k-points): 14 s on 4 vCPUs (Intel Xeon)."]}}